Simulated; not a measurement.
{"formula": "Bi6AtO12", "space_group": "R-3", "property": "refractive index and optical absorption", "method": {"name": "r²SCAN+rVV10 by independent particles, moved to HSE06's gap, without excitons, local fields, phonons or spin–orbit coupling", "program": "dft", "known_error": "We have no test on magnets, and in our tests on 54 other crystals with direct gaps over 1.2 eV, it missed the refractive index measured below the gap by 3% on average."}, "notes": ["The onsets share the error of HSE06's gap. We have no test on such magnets, and in our tests on 44 magnetic insulators of 3d metals HSE06 missed the measured gap by 0.7 eV on average.", "Coordinates of k are in the reciprocal axes of the conventional cell.", "The remaining notes are on the crystal's structure and ground state.", "Nearly all the compounds of At from which the hull is built are copies of like elements' compounds, so a missing competing phase is likelier than usual.", "Spin–orbit coupling, left out unless a result names it, is strong in At. In our r²SCAN tests it raised four astatides' formation energies by 0.2 eV per At atom, lowered KAtF₄'s by as much, and narrowed the astatides' gaps by up to 0.9 eV.", "r²SCAN+rVV10 can choose the wrong magnetic order, or give one to a crystal that really has none."], "caution": "The crystal's structure or ground state is in some doubt; see the notes after the results.", "values": {"refractive_index_at_long_wavelengths": 2.6, "electronic_permittivity": 6.76, "refractive_index_at_589_nm": 2.32, "refractive_index_at_589_nm_by_polarisation": {"across c": 2.36, "along c": 2.41}, "birefringence_at_long_wavelengths": 0.252, "birefringence_at_589_nm": 0.054, "abbe_number": null, "onset_of_direct_absorption_at_1_per_μm_eV": 1.22, "onset_above_band_gap_eV": 0.32, "onset_of_direct_absorption_at_10_per_μm_eV": 1.66, "direct_absorption_at_589_nm_per_μm": 8.5, "efficiency_of_an_ideal_solar_cell_0.5_μm_thick_by_direct_absorption_percent": 21.3}, "structure": {"cell": {"a": 10.498, "c": 9.5}, "sites": [["Bi", "18f", 0.0442, 0.2385, 0.6524], ["At", "3a", 0, 0, 0], ["O", "18f", 0.0372, 0.2002, 0.3895], ["O", "18f", 0.0407, 0.1829, 0.8787]], "relaxed_in": "r²SCAN+rVV10", "starting_structure": "a guess, made by putting other elements into another crystal's structure, with its cell estimated from like compounds, by learned potentials and a fit to DFT's volumes"}, "ground_state": {"method": "r²SCAN+rVV10", "program": "dft", "energy_above_hull_meV_per_atom": 42, "magnetic_order": "ferromagnetic", "kind_of_order_is_decided_in_this_method": false}, "notes_on_the_results": {"notes": ["Every transition is moved up by 0.59 eV, which makes the least direct gap 1.20 eV, as in HSE06. The band gap in HSE06 is 0.90 eV, and without a phonon or the flip of a spin nothing is absorbed between the two.", "The transition across r²SCAN+rVV10's least direct gap, at a point near k = (0.07, 0.06, 0.91), is weak: its Kane energy 2|p|²/m is 0.04 eV, as a mean over polarisations (0.07 across c and 0.00 along c). No transition at that point up to 3.0 eV higher has a mean Kane energy of 1 eV.", "Some polarisation reaches 1 per μm at 1.21 eV, and at 1.50 eV all of them do, a spread of 0.29 eV. By axis, it is first reached at 1.21 eV across c and 1.50 eV along c.", "Up to 8 eV, the mean ε₂, smoothed by 0.1 eV, has peaks of 4.1 at 1.8 eV and 8.2 at 7.0 eV.", "Light of 589 nm lies above the direct gap, so the index there is the real part of a complex one, which we haven't tested and which can change fast with the wavelength. The mean index doesn't rise from 656 nm to 486, where it is 2.61 and 2.41, so it has no Abbe number.", "Sunlight (AM1.5G) offers 52.1 mA/cm² above the band gap of 0.90 eV, of which a film 500 nm thick on a mirror, with no reflection at its front, absorbs 38.4 by direct transitions. With only the radiative loss of a perfect absorber with that gap, a film's efficiency would be 21.3%.", "In a magnet one shift for all transitions is crude, and those within an ion's own shell, which colour many such crystals, are missing. Local fields would lower the index and the absorption most for light polarised perpendicular to its chains. If p, d or f levels of Bi and At form a band edge, spin–orbit coupling mixes them, which can brighten a weak or forbidden transition, though not one that parity forbids, and can shrink the spread between polarisations.", "The remaining notes are on the crystal's structure and ground state.", "The magnetic order is undecided, since a rougher run with opposed spins, which are slight within the atomic spheres, ended near or below parallel spins and wasn't followed up.", "In r²SCAN+rVV10, a gap as narrow as this crystal's is often half the real one, or less."]}, "run_times": {"this_property": ["HSE06 single point with band energies (19 atoms, 3×3×3 k-mesh, bands at 5 k-points, spin-polarised): 1.8 min on 16 vCPUs (AMD EPYC).", "r²SCAN+rVV10 single point with independent-particle optics, 2 runs (19 atoms, 144 k-points, spin-polarised): 44 s (1 k-point for the optics, 26 empty bands) and 14 min (63 empty bands, k·p interpolation between the k-points) on 16 vCPUs (Intel Xeon).", "Together these used 4.3 vCPU-hours."]}}